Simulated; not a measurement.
{"formula": "Sr2GdCu2RuO8", "space_group": "P4/mmm", "property": "electric field gradients and quadrupole couplings", "method": {"name": "r²SCAN+U (U = 3 eV on Cu)", "program": "dft", "known_error": "In our tests on 74 crystals, none a known magnet or with a U, 83 quadrupole couplings lay typically 10% from the measured ones, but small ones can be far off, and in four salts with nearly degenerate d orbitals Fe's Mössbauer splittings were mostly 1.6 to 3 times too large."}, "notes": ["The gradients are for atoms at rest. Vzz is the tensor's principal value of largest size. A coupling is the size of eQVzz/h, for the isotope's tabulated quadrupole moment Q (Stone, IAEA, INDC(NDS)-0833, 2021). A site's number counts its element's sites in the structure's order.", "Spin–orbit coupling is left out, which can move the gradients at and beside Gd. In our tests it moved some heavy elements' by next to nothing, and Bi's in Bi₂Se₃ by over half.", "The gradient at Gd is less sure than the known error says: in our tests on three metals, Gd's was 0.4 to 1.6 times the measured one.", "The gradients are those of the magnetic state, whose order, uneven filling of the orbitals or slight distortion can give a site a gradient or an asymmetry that the structure's symmetry forbids. Where it makes a site's atoms differ, the largest is given. An NQR line leaves out the hyperfine field of that order, which would split it.", "The remaining notes are on the crystal's structure and ground state.", "A real form can lie above another if it is made at high pressure or temperature. DFT can also misrank two forms, as r²SCAN puts rutile above anatase, and hcp Co above bcc.", "r²SCAN+U can choose the wrong magnetic order, or give one to a crystal that really has none.", "Where Cu is beyond divalent, the gap and the moments can be false: r²SCAN with a U gave both to LaCuO₃, whose films are paramagnetic metals (Wang et al., arXiv:2504.07369, 2025)."], "caution": "The crystal's structure or ground state is in some doubt; see the notes after the results.", "values": {"sites": {"Sr": {"Vzz_1e21_V_per_m2": 2.62, "asymmetry": 0.0, "isotope": "87Sr", "quadrupole_coupling_size_MHz": 19.4, "highest_NQR_line_MHz": 3.23}, "Gd": {"Vzz_1e21_V_per_m2": -6.23, "asymmetry": 0.0, "isotope": "155Gd", "quadrupole_coupling_size_MHz": 191, "highest_NQR_line_MHz": 95.6}, "Cu": {"Vzz_1e21_V_per_m2": -10.7, "asymmetry": 0.0, "Vzz_axis": "along c", "isotope": "63Cu", "quadrupole_coupling_size_MHz": 57.0, "highest_NQR_line_MHz": 28.5}, "Ru": {"Vzz_1e21_V_per_m2": -13.0, "asymmetry": 0.0, "isotope": "101Ru", "quadrupole_coupling_size_MHz": 145, "highest_NQR_line_MHz": 43.5}, "O1": {"Vzz_1e21_V_per_m2": 10.7, "asymmetry": 0.14, "isotope": "17O", "quadrupole_coupling_size_MHz": 6.63, "highest_NQR_line_MHz": 1.98}, "O2": {"Vzz_1e21_V_per_m2": 6.89, "asymmetry": 0.0, "isotope": "17O", "quadrupole_coupling_size_MHz": 4.27, "highest_NQR_line_MHz": 1.28}, "O3": {"Vzz_1e21_V_per_m2": 9.39, "asymmetry": 0.25, "isotope": "17O", "quadrupole_coupling_size_MHz": 5.81, "highest_NQR_line_MHz": 1.72}}}, "structure": {"cell": {"a": 3.853, "c": 11.535}, "sites": [["Sr", "2g", 0, 0, 0.3062], ["Gd", "1a", 0, 0, 0], ["Cu", "2h", 0.5, 0.5, 0.1417], ["Ru", "1d", 0.5, 0.5, 0.5], ["O", "2e", 0, 0.5, 0.5], ["O", "2h", 0.5, 0.5, 0.3325], ["O", "4i", 0, 0.5, 0.1281]], "relaxed_in": "r²SCAN+U (U = 3 eV on Cu)", "starting_structure": "a calculated one from the Materials Project"}, "ground_state": {"method": "r²SCAN+U", "program": "dft", "energy_above_hull_meV_per_atom": 28, "magnetic_order": "antiferromagnetic"}, "notes_on_the_results": {"notes": ["By Löwdin's projections, Cu's d orbitals hold 9.31 electrons, and dxy + dx²−y² − (dxz + dyz)/2 − dz² is −0.54, with z along the axis of Vzz. These counts move charge from anions to cations, so they compare only between sites with like neighbours, and to about 0.03 electron. A positive imbalance makes Vzz more positive, but uneven p orbitals, which aren't counted, often outweigh it.", "The remaining notes are on the crystal's structure and ground state.", "Another structure of this formula, one from the Materials Project in space group P4/mbm, lies 13 meV per atom below the crystal.", "The electrons with a U may settle in several states, and this is the lowest that a search found in this cell.", "The crystal has moments on Ru, which has no U, and in our tests on such compounds the gap in r²SCAN+U was typically a third of HSE06's.", "The ground state leaves out spin–orbit coupling, which is strong on Ru, and can change or remove the moments, and with them the order and any gap."]}, "run_times": {"this_property": ["r²SCAN+U single point with electric field gradients (28 atoms, 128 k-points, spin-polarised): 63 s on 16 vCPUs (AMD EPYC).", "r²SCAN+U single point (28 atoms, 128 k-points, spin-polarised): 91 s on 16 vCPUs (AMD EPYC).", "Together these used 41 vCPU-minutes."]}}